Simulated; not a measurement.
{"formula": "Cu3TaSe3S", "space_group": "R3m", "property": "orbital make-up of the electronic states", "method": {"name": "r²SCAN, with Löwdin's projections of the states", "program": "our DFT code", "known_error": "In our tests on 61 crystals, our DFT code and VASP agreed within 0.05 eV on a centre and 1 point on a share nine times in ten, but another choice of orbitals often changes a share by 10 to 60% of itself, and typically moves a centre by 0.1 eV, or by 0.3 for an early metal's d and 0.7 for a metal's p."}, "notes": ["Our DFT code projects the states on free atoms' orbitals, made orthogonal by Löwdin's method, and our own script averages over energy, so counts and shares are approximate.", "A shell's centre is the mean energy of the middle 80% of its filled states, over all its element's atoms, and its marks are the means around their 10% and 90% points. Its count includes its share of the bonds, so a formally empty shell has one too.", "Energies are from the valence-band top, and states are counted down to −12 eV, or −17 for Ta 5d, Se 4p and S 3p. A shell may have gaps between its marks, so its centre is a mean and needn't be a level. Weight in a distant band can pull a mark far out, and the centre too.", "The shares of the highest filled and the lowest empty state are means over any states that are degenerate with them. Those within 0.3 eV can differ, since a flatter band nearby can outweigh that state.", "The rest of the states lies in shells that aren't named, such as most elements' outer s, or in no orbital, as between the atoms. Most metals' empty p shells aren't projected on, so their neighbours' counts and shares take in part of that weight.", "These states are calculated without spin–orbit coupling, which would split Se 4p and Ta 5d.", "The remaining notes are on the crystal's structure and ground state.", "r²SCAN puts Cu's and Ag's filled d levels too high, so such a compound's gap is typically 0.6 to 1.1 eV too narrow, and can close."], "structure": {"cell": {"a": 7.89, "c": 9.894}, "sites": [["Cu", "9b", 0.1637, 0.8363, 0], ["Ta", "3a", 0, 0, 0.1703], ["Se", "9b", 0.1689, 0.8311, 0.25], ["S", "3a", 0, 0, 0.9368]], "relaxed_in": "r²SCAN", "starting_structure": "a calculated one from the Materials Project"}, "values": {"filled_shells": {"Cu 3d": {"electrons_per_atom": 9.7, "centre_eV": -2.17, "lower_mark_eV": -3.8, "upper_mark_eV": -1.0}, "Ta 5d": {"electrons_per_atom": 4.0, "centre_eV": null, "lower_mark_eV": null, "upper_mark_eV": -1.2}, "Se 4p": {"electrons_per_atom": 4.6, "centre_eV": -3.27, "lower_mark_eV": -5.1, "upper_mark_eV": -0.7}, "S 3p": {"electrons_per_atom": 4.6, "centre_eV": -3.88, "lower_mark_eV": -5.4, "upper_mark_eV": -1.0}}, "shares_within_0.3_eV_of_the_valence_band_top_percent": {"Se 4p": 44, "Cu 3d": 41, "S 3p": 12, "Ta 5d": 1, "the rest": 3}, "shares_within_0.3_eV_of_the_conduction_band_bottom_percent": {"Ta 5d": 47, "Se 4p": 21, "Cu 3d": 8, "S 3p": 5, "the rest": 19}, "shares_of_the_highest_filled_state_percent": {"Se 4p": 60, "Cu 3d": 37, "the rest": 2}, "shares_of_the_lowest_empty_state_percent": {"Ta 5d": 50, "Se 4p": 20, "Cu 3d": 10, "S 3p": 5, "the rest": 15}}, "ground_state": {"method": "r²SCAN", "program": "our DFT code", "energy_above_hull_meV_per_atom": 0, "magnetic_order": "none"}, "notes_on_the_results": {"notes": ["Part of Ta 5d lies far down, among the s bands, which pull its lower mark down to −8.6 eV, and can pull its centre too, which comes out at −3.39 eV, so neither is given as a value."]}, "run_times": {"this_property": ["Our DFT code, r²SCAN single point with density of states (8 atoms, 5×5×5 k-mesh, 10×10×10 k-mesh for the density of states): 38 s on 16 vCPUs (Intel Xeon)."]}}